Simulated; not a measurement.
{"formula": "Ta4AlC3", "space_group": "P6_3/mmc", "property": "surface energy and work function", "of": {"face": "(0 0 0 1)", "terminations": ["Ta, with C at 1.20 Å beneath it as cut", "Al, with Ta at 2.24 Å beneath it as cut"]}, "method": {"name": "r²SCAN on a slab", "program": "dft", "known_error": "In our r²SCAN tests, work functions were 0.2 eV too low on average and up to 0.7 (37 faces of 16 crystals), and five elements' mean surface energies within 21% of measurement; compounds' are untested."}, "notes": ["The surface stress is rough: in our test on one face of a metal, it went from 0.8 to 1.9 N/m with the mesh and the thickness.", "The cut breaks 35.5 Ta–Al (2.87 Å) bonds per nm², for the two new faces together.", "The slab's two sides differ, so its energy and stress are their means, and any pair of numbers is in the order of the terminations.", "The slab is bare and stoichiometric. A learned potential (PET-OMat) chose its cut and starting positions, from which r²SCAN relaxed it, with its middle held. A reconstruction may have been missed, and no other thickness was tried.", "The values leave out spin–orbit coupling."], "caution": "The crystal's structure or ground state is in some doubt; see the notes after the results.", "values": {"mean_surface_energy_J_per_m2": 2.38, "work_function_eV": [4.82, 4.37], "mean_tensile_surface_stress_averaged_over_directions_N_per_m": 2.5, "outer_atoms_move_out_from_slab_middle_A": [{"Ta": -0.03}, {"Al": 0.01}]}, "structure": {"cell": {"a": 3.125, "c": 24.168}, "sites": [["Ta", "4e", 0, 0, 0.1574], ["Ta", "4f", "1/3", "2/3", 0.0553], ["Al", "2c", "1/3", "2/3", 0.25], ["C", "2a", 0, 0, 0], ["C", "4f", "1/3", "2/3", 0.6079]], "relaxed_in": "r²SCAN", "starting_structure": "a measured one from the Crystallography Open Database", "slab": {"atoms": 16, "thickness_A": 24.2, "surface_cell": {"a": 3.13, "b": 3.13, "gamma": 120.0}}}, "ground_state": {"method": "r²SCAN", "program": "dft", "energy_above_hull_meV_per_atom": 4, "magnetic_order": "none"}, "notes_on_the_results": {"notes": ["The remaining notes are on the crystal's structure and ground state.", "Learned potentials relaxed some other structures of this formula and put them higher, and DFT didn't calculate them, so one may still be lower."]}, "run_times": {"this_property": ["The learned potential PET-OMat, first guess at the structure, which DFT may not use (16 atoms): 13 s on 4 vCPUs (AMD EPYC).", "The learned potential PET-OMat, screening and relaxations of candidate slabs, 4 runs: from 40 s (at most 112 atoms, 1 face) to 1.8 min (at most 112 atoms, 11 faces) on 16 vCPUs, summing to 5.2 min.", "r²SCAN relaxation in a fixed cell, 4 runs (cell with vacuum): from 17 s (16 atoms, 144 k-points, 5 steps) to 28 min (64 atoms, 24 k-points, 6 steps) on 16 vCPUs (AMD EPYC), summing to 59 min.", "r²SCAN single point, 7 runs: from 4 s (16 atoms, 972 k-points) to 9.7 min (64 atoms, 54 k-points, cell with vacuum) on 16 vCPUs (AMD EPYC), summing to 16 min.", "Together these used 21 vCPU-hours.", "These runs were for 4 cuts of its faces together."]}}